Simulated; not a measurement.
{"series": "Monolayers with Zr as an interstitial", "what_changes": "the host", "about": "These values are gathered from the members' own records, and the series may have further members that aren't given here. A pair of members is compared in the methods that have both. The methods disagree on it if two put it in opposite orders, each by more than any stated margin, and it's otherwise too close to tell if one is within that margin. Signs are counted likewise. A percentage is null where the mean size is within the margin. Agreement between methods doesn't show that they're right.", "quantities": [{"quantity": "the neutral defect's formation energy, with every element from its own phase, in eV", "methods_and_checks": ["Plane-wave DFT, of single defects or pairs in free-standing monolayers, in cells of 72 to 252 sites at Γ, with no spin–orbit coupling. Each charge's lowest shape and spin was searched for, and charged cells are corrected to a lone defect. HSE06, r²SCAN+rVV10 and rev-vdW-DF2 are relaxed on their own lattices. The screened hybrid, whose exact exchange follows the sheet's screening, is a single point on HSE06's structure. X_Y is X on a site of Y, v a vacancy, ad an adatom and i an interstitial. The levels missed their lab check, by about 15% of the gap against 12 that were measured on substrates, and ordered those no better than chance. HSE06's type of doping was right in 24 of 26 cases. No formation energy was checked against a measurement."], "members": [{"member": "Zr_i in MoS₂", "note": "At the charge 0 the same atoms were 2.6 eV lower as another defect, in HSE06, which isn't counted.", "HSE06": 4.26, "r²SCAN+rVV10": 4.11, "rev-vdW-DF2": 4.1}, {"member": "Zr_i in WS₂", "note": "At the charge 0 the same atoms were 2.9 eV lower as another defect, in HSE06, which isn't counted.", "HSE06": 5.07, "r²SCAN+rVV10": 4.96, "rev-vdW-DF2": 4.8}, {"member": "Zr_i in MoSe₂", "note": "At the charge 0 the same atoms were 1.0 eV lower as another defect, in HSE06, which isn't counted.", "HSE06": 2.77, "r²SCAN+rVV10": 2.83, "rev-vdW-DF2": 2.97}, {"member": "Zr_i in MoTe₂", "note": "At the charge 0 the same atoms were 0.1 eV lower as another defect, in r²SCAN+rVV10, which isn't counted."}, {"member": "Zr_i in ZrS₂", "note": "The defect overlaps its images, so this value depends on the cell's size. In r²SCAN+rVV10 it moves by +0.14 eV from Γ to the zone's boundary. In r²SCAN+rVV10 and rev-vdW-DF2 a carrier spreads over the cell, unlike in HSE06. At the charge 0, r²SCAN+rVV10 has another shape or spin than HSE06, and rev-vdW-DF2 starts from that. At the charge 0 the same atoms were 0.5 eV lower as another defect, in HSE06, which isn't counted. The defect bends or strains the whole cell, so its energies depend on the cell's size, and a substrate would change them.", "HSE06": 0.89, "r²SCAN+rVV10": 0.9, "rev-vdW-DF2": 0.64}, {"member": "Zr_i in ZrSe₂", "note": "A carrier spreads over the cell, so this value depends on the cell's size. In r²SCAN+rVV10 it moves by +0.37 eV from Γ to the zone's boundary. At the charge 0, r²SCAN+rVV10 has another shape or spin than HSE06, and rev-vdW-DF2 starts from that. At the charge 0 the same atoms were 0.3 eV lower as another defect, in HSE06, which isn't counted.", "HSE06": 1.04, "r²SCAN+rVV10": 0.94, "rev-vdW-DF2": 0.55}, {"member": "Zr_i in ZrNCl", "note": "At the charge 0 the same atoms were 1.1 eV lower as another defect, in HSE06, which isn't counted.", "HSE06": 3.83, "r²SCAN+rVV10": 3.75, "rev-vdW-DF2": 3.32}]}, {"quantity": "the (+1/0) level, in eV above the middle of each method's own gap", "methods_and_checks": ["Plane-wave DFT, of single defects or pairs in free-standing monolayers, in cells of 72 to 252 sites at Γ, with no spin–orbit coupling. Each charge's lowest shape and spin was searched for, and charged cells are corrected to a lone defect. HSE06, r²SCAN+rVV10 and rev-vdW-DF2 are relaxed on their own lattices. The screened hybrid, whose exact exchange follows the sheet's screening, is a single point on HSE06's structure. X_Y is X on a site of Y, v a vacancy, ad an adatom and i an interstitial. The levels missed their lab check, by about 15% of the gap against 12 that were measured on substrates, and ordered those no better than chance. HSE06's type of doping was right in 24 of 26 cases. No formation energy was checked against a measurement."], "members": [{"member": "Zr_i in MoS₂", "note": "HSE06's gap is 2.22 eV. At the charge +1 the same atoms were 2.9 eV lower as another defect, in r²SCAN+rVV10's rough search, though against the neutral state the counted one then gained most of that in the main cell. At the charge 0 the same atoms were 2.6 eV lower as another defect, in HSE06, which isn't counted. This interstitial is highly metastable, and pushes one of the host's atoms off its site at only some charges. Each form is the lowest that stayed inside the sheet, so its levels and its stable and mid-gap charges may join different centres, and depend on which forms count.", "HSE06": -0.22, "screened hybrid": -0.19, "r²SCAN+rVV10": -0.23, "rev-vdW-DF2": -0.51}, {"member": "Zr_i in WS₂", "note": "HSE06's gap is 2.36 eV. At the charge +1 the same atoms were 2.2 eV lower as another defect, in r²SCAN+rVV10's rough search, which isn't counted. At the charge 0 the same atoms were 2.9 eV lower as another defect, in HSE06, which isn't counted.", "HSE06": -0.82, "r²SCAN+rVV10": -0.74, "rev-vdW-DF2": -0.79}, {"member": "Zr_i in MoSe₂", "note": "HSE06's gap is 1.98 eV. At the charge 0 the same atoms were 1.0 eV lower as another defect, in HSE06, which isn't counted.", "screened hybrid": -0.69, "r²SCAN+rVV10": -0.68, "rev-vdW-DF2": -0.72}, {"member": "Zr_i in MoTe₂", "note": "HSE06's gap is 1.57 eV. At the charge 0 the same atoms were 0.1 eV lower as another defect, in r²SCAN+rVV10, which isn't counted.", "HSE06": -0.76, "screened hybrid": -0.65, "r²SCAN+rVV10": -0.65, "rev-vdW-DF2": -0.64}, {"member": "Zr_i in ZrS₂", "note": "HSE06's gap is 2.05 eV. In r²SCAN+rVV10, rev-vdW-DF2 and r²SCAN+rVV10 with spin–orbit coupling a carrier spreads over the cell, unlike in HSE06. At the charge 0, r²SCAN+rVV10 has another shape or spin than HSE06, and rev-vdW-DF2 starts from that. At the charge 0 the same atoms were 0.5 eV lower as another defect, in HSE06, which isn't counted.", "HSE06": 0.73, "screened hybrid": 0.7, "r²SCAN+rVV10": 0.58, "rev-vdW-DF2": 0.39}, {"member": "Zr_i in ZrSe₂", "note": "HSE06's gap is 1.21 eV. A carrier spreads over the cell, so this is a shallow, band-like level whose depth is mostly set by the cell's size, above all in the screened hybrid. In r²SCAN+rVV10 it moves by +0.05 eV from Γ to the zone's boundary. At the charge 0, r²SCAN+rVV10 has another shape or spin than HSE06, and rev-vdW-DF2 starts from that. At the charge 0 the same atoms were 0.3 eV lower as another defect, in HSE06, which isn't counted.", "HSE06": 0.42, "screened hybrid": 0.41, "r²SCAN+rVV10": 0.29, "rev-vdW-DF2": 0.11}, {"member": "Zr_i in ZrNCl", "note": "HSE06's gap is 2.89 eV. At the charge 0 the same atoms were 1.1 eV lower as another defect, in HSE06, which isn't counted.", "HSE06": 0.47, "screened hybrid": 0.53, "r²SCAN+rVV10": 0.54, "rev-vdW-DF2": 0.38}]}, {"quantity": "the (0/-1) level, in eV above the middle of each method's own gap", "methods_and_checks": ["Plane-wave DFT, of single defects or pairs in free-standing monolayers, in cells of 72 to 252 sites at Γ, with no spin–orbit coupling. Each charge's lowest shape and spin was searched for, and charged cells are corrected to a lone defect. HSE06, r²SCAN+rVV10 and rev-vdW-DF2 are relaxed on their own lattices. The screened hybrid, whose exact exchange follows the sheet's screening, is a single point on HSE06's structure. X_Y is X on a site of Y, v a vacancy, ad an adatom and i an interstitial. The levels missed their lab check, by about 15% of the gap against 12 that were measured on substrates, and ordered those no better than chance. HSE06's type of doping was right in 24 of 26 cases. No formation energy was checked against a measurement."], "members": [{"member": "Zr_i in MoS₂", "note": "HSE06's gap is 2.22 eV. At the charge 0 the same atoms were 2.6 eV lower as another defect, in HSE06, which isn't counted. This interstitial is highly metastable, and pushes one of the host's atoms off its site at only some charges. Each form is the lowest that stayed inside the sheet, so its levels and its stable and mid-gap charges may join different centres, and depend on which forms count.", "HSE06": 0.36, "screened hybrid": 0.37, "r²SCAN+rVV10": 0.38, "rev-vdW-DF2": 0.41}, {"member": "Zr_i in WS₂", "note": "HSE06's gap is 2.36 eV. At the charge 0 the same atoms were 2.9 eV lower as another defect, in HSE06, which isn't counted. At the charge -1 the same atoms were 0.4 eV lower as another defect, in HSE06, which isn't counted."}, {"member": "Zr_i in MoSe₂", "note": "HSE06's gap is 1.98 eV. At the charge 0 the same atoms were 1.0 eV lower as another defect, in HSE06, which isn't counted. At the charge -1 the same atoms were 2.1 eV lower as another defect, in r²SCAN+rVV10's rough search, which isn't counted.", "HSE06": 0.72}, {"member": "Zr_i in MoTe₂", "note": "HSE06's gap is 1.57 eV. At the charge 0 the same atoms were 0.1 eV lower as another defect, in r²SCAN+rVV10, which isn't counted.", "HSE06": 0.5, "screened hybrid": 0.59, "r²SCAN+rVV10": 0.56, "rev-vdW-DF2": 0.61}, {"member": "Zr_i in ZrS₂", "note": "No such level was found in or near the gap."}, {"member": "Zr_i in ZrSe₂", "note": "No such level was found in or near the gap."}, {"member": "Zr_i in ZrNCl", "note": "No such level was found in or near the gap."}]}]}